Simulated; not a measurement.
{"formula": "YCuSn", "space_group": "P6_3/mmc", "property": "optical response and colour of a metal", "method": {"name": "r²SCAN", "program": "dft", "known_error": "In our tests on 21 metals, its reflectance near 633 nm missed the measured one by 4 percentage points in the median, but by 19 to 28 in copper, TiN and AuAl₂, and in an earlier test by 38 in VN."}, "notes": ["The spectrum is that of independent particles, without local fields or spin–orbit coupling. The free electrons' damping isn't calculated, but taken as 0.1 eV. The transitions between bands are smeared by 0.1 eV, and their lifetimes, which would smooth peaks and dips, are left out.", "A reflectance is a flat surface's at normal incidence, and the colour is that of its mirror reflection in daylight. They and ε are means over polarisations. The film is free-standing and has that mean ε, and the sunlight is AM1.5G. The sphere is far smaller than the wavelength, and a value for a range is a mean over photon energy. The dip is the lowest clear local minimum from 390 to 750 nm, and its place is only rough.", "r²SCAN puts the filled d bands of Cu too high, so any transitions from them begin too low, in a true metal by some tenths of an eV.", "The lowest plasmon is taken as the first energy at which ε₁ rises through zero with an ε₂ under 2, or under 5 if that zero is sharp. The strongest peak of energy loss can lie far higher. Over 8 eV ε₁ often grazes zero, so the plasmon can be many eV wide, and another zero could have counted. Its energy hasn't been tested against measurement."], "caution": "The crystal's structure or ground state is in some doubt; see the notes after the results.", "values": {"unscreened_plasma_energy_of_free_electrons_eV": 3.02, "least_unscreened_plasma_energy_over_polarisations_eV": 2.15, "polarisation_of_plasmon_and_onset": "across c", "lowest_plasmon_eV": 13.67, "interband_onset_eV": null, "reflectance_percent": {"450 nm": 34, "550 nm": 46, "633 nm": 59, "650 nm": 61}, "permittivity_at_633_nm": {"ε1": -5.1, "ε2": 15}, "dip_in_reflectance": {"wavelength_nm": 450, "reflectance_percent": 34}, "interband_ε2": {"0.5 eV": 10, "0.75 eV": 24, "1 eV": 51, "1.25 eV": 26, "1.5 eV": 24, "2 eV": 14, "3 eV": 9.3, "5 eV": 9.5}, "plasmonic_quality_−ε1/ε2_at_633_nm": 0.34, "colour_CIELAB": {"L*": 74, "a*": 6, "b*": 14, "C*": 16}, "sunlight_absorbed_by_an_opaque_piece_percent": 47, "daylight_through_a_10_nm_film_percent": 38, "width_of_hyperbolic_range_eV": 0.15, "absorption_of_a_small_sphere_in_water_um2_per_um3": {"400 to 700 nm": 20, "700 to 1350 nm": 4.4}, "mean_interband_ε2_from_800_to_2500_nm": 29}, "structure": {"cell": {"a": 4.466, "c": 7.599}, "sites": [["Y", "2a", 0, 0, 0], ["Cu", "2c", "1/3", "2/3", 0.25], ["Sn", "2d", "1/3", "2/3", 0.75]], "relaxed_in": "r²SCAN", "starting_structure": "a calculated one from the Open Quantum Materials Database"}, "ground_state": {"method": "r²SCAN", "program": "dft", "energy_above_hull_meV_per_atom": 50, "magnetic_order": "none"}, "notes_on_the_results": {"notes": ["The free electrons' plasma energy is 3.02 eV (3.4 across c and 2.2 along c). The plasmon is given for light polarised across c, where the crystal conducts best. That polarisation's ε₁ first rises through zero at 0.63 eV, but with an ε₂ of 13 that is too damped to count as a plasmon. The lowest zero that is sharp, or has little loss, is the plasmon at 13.67 eV.", "Up to 8 eV, the mean ε₂ of the transitions between bands has local peaks of 56 at 1.0 eV and 12 at 4.4 eV. For light polarised across c, the ε₂ of the transitions between bands is already over 1 at 0.3 eV, the lowest energy that is looked at, so no onset is given. A clear window, in which it stays under 1 just above the plasmon, is looked for only where the plasmon lies under 5 eV.", "At 633 nm, depending on the polarisation, it reflects 57% across c and 63% along c, a contrast of 6 points.", "Between 0.5 and 5 eV, a small sphere of it in water absorbs with its most prominent peak at 2.44 eV, where its cross-section for each volume is 25 μm² per μm³ and ε is −0.17 + 7.6i for the polarisation that absorbs most. By 5 eV that cross-section has risen further, to 53. The sphere's plasmon needs ε₁ near −3.5 and a small ε₂.", "From 0.37 eV to 0.52 eV the crystal is hyperbolic: ε₁ is negative for one polarisation and positive for another, and in both larger in size than ε₂. The loss matters least at 0.42 eV, where ε is −40 + 25i across c and 32 + 20i along c. Its lower end is set by the positive ε₁, and just beyond it ε is 22 + 23i along c. Its upper end is set by the negative ε₁, and just beyond it ε is −14 + 16i across c.", "The remaining notes are on the crystal's structure and ground state.", "The crystal lies 50 meV per atom above another structure of this formula, one from our own calculations in space group F-43m."]}, "run_times": {"this_property": ["r²SCAN single point with independent-particle optics (6 atoms, 600 k-points, 93 bands, k·p interpolation between the k-points): 80 s on 4 vCPUs (Intel Xeon)."]}}